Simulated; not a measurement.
{"formula": "Sc4SbS2", "space_group": "Cmcm", "property": "electric field gradients and quadrupole couplings", "method": {"name": "r²SCAN", "program": "dft", "known_error": "In our tests on 74 crystals, 83 quadrupole couplings of various elements lay typically 10% from the measured ones, and within 25% four times in five, though small ones can be far off."}, "notes": ["The gradients are for atoms at rest. Vzz is the tensor's principal value of largest size. A coupling is the size of eQVzz/h, for the isotope's tabulated quadrupole moment Q (Stone, IAEA, INDC(NDS)-0833, 2021). A site's number counts its element's sites in the structure's order.", "Spin–orbit coupling is left out, which can move the gradients at and beside Sb. In our tests it moved some heavy elements' by next to nothing, and Bi's in Bi₂Se₃ by over half."], "caution": "Some of these results are doubtful; see the notes after them.", "structure": {"cell": {"a": 3.814, "b": 12.123, "c": 12.359}, "sites": [["Sc", "4a", 0, 0, 0], ["Sc", "4c", 0, 0.4298, 0.25], ["Sc", "8f", 0, 0.2629, 0.6164], ["Sb", "4c", 0, 0.1079, 0.25], ["S", "8f", 0, 0.367, 0.0582]], "relaxed_in": "r²SCAN", "starting_structure": "a calculated one from the Open Quantum Materials Database"}, "values": {"sites": {"Sc1": {"Vzz_1e21_V_per_m2": 2.71, "asymmetry": 0.19, "isotope": "45Sc", "quadrupole_coupling_size_MHz": 14.4, "highest_NQR_line_MHz": 3.07}, "Sc2": {"Vzz_1e21_V_per_m2": 1.69, "asymmetry": 0.13, "isotope": "45Sc", "quadrupole_coupling_size_MHz": 8.97, "highest_NQR_line_MHz": 1.92}, "Sc3": {"Vzz_1e21_V_per_m2": -2.49, "asymmetry": 0.07, "isotope": "45Sc", "quadrupole_coupling_size_MHz": 13.3, "highest_NQR_line_MHz": 2.84}, "Sb": {"Vzz_1e21_V_per_m2": -11.5, "asymmetry": 0.76, "Vzz_axis": "along a", "isotope": "121Sb", "quadrupole_coupling_size_MHz": 151, "highest_NQR_line_MHz": 41.5}, "S": {"Vzz_1e21_V_per_m2": -1.67, "asymmetry": 0.95, "isotope": "33S", "quadrupole_coupling_size_MHz": 2.8, "highest_NQR_line_MHz": 1.6}}}, "ground_state": {"method": "r²SCAN", "program": "dft", "energy_above_hull_meV_per_atom": 16, "magnetic_order": "none"}, "notes_on_the_results": {"notes": ["By Löwdin's projections, Sb's p orbital along the axis of Vzz holds 1.38 electrons, and the two across it 1.36 each on average. These counts move charge from anions to cations, so they compare only between sites with like neighbours, and to about 0.03 electron. In our tests an imbalance of under 0.2 electron followed the gradient poorly.", "At Sc1, Sc2, Sc3 and S, a coarser mesh of k-points may change the gradient by up to a quarter, or by 0.04 × 10²¹ V/m² where it is small.", "Where the asymmetry is near 1, Vzz's sign and axis say little."]}, "run_times": {"this_property": ["r²SCAN single point with electric field gradients, 2 runs (14 atoms): 8 s (324 k-points) and 15 s (648 k-points) on 16 vCPUs (AMD EPYC).", "r²SCAN single point (14 atoms, 324 k-points): 13 s on 16 vCPUs (AMD EPYC).", "Together these used 9.6 vCPU-minutes."]}}